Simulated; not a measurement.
{"step": "Mo(N(CH3)2)4* → Mo(N(CH3)2)3* + N(CH3)2*", "face": "hexagonal MoSi₂(10-11)", "about": "Part of a network of reactions for the thermal atomic layer deposition of MoSi2 on itself. The slab was cut from the crystal at rev-vdW-DF2's lattice (a = 4.612, c = 6.600 Å), and is 6.8 Å thick, with its lowest 45% of atoms held and Si outermost. In rev-vdW-DF2 it had the lowest surface energy, by only 0.7%, of 24 endings of 6 low-index faces that aren't polar, each in its smallest cell, at chemical potentials midway between those of the film's equilibria with its two neighbouring solids. In rev-vdW-DF2's tests of this slab with Cl, CO and an adatom, a finer k-mesh than the energies' moved an energy of adsorption by up to 0.02 eV (1.5%), a wider cell (where the site was the same) by 0.02 eV (1.3%), and more held layers by 0.03 eV (2.0%), where the percentages are of those energies' mean size. The solid MoSi2 of a cycle's reactions is the usual form, against which this one's static energy is +0.028 eV an atom in rev-vdW-DF2. The film is taken to be this form of the crystal, though it may grow in another, or be amorphous.", "method": "Plane-wave PAW DFT in our DFT code. rev-vdW-DF2 made the structures and vibrations, from starts that learned potentials proposed, and r²SCAN+rVV10, optB88-vdW and RPBE are single points on those structures. optB88-vdW is close kin to rev-vdW-DF2, so their agreement shows little, and RPBE has no dispersion, so it binds large fragments too weakly. A star marks what is adsorbed. Each fragment is alone in its cell on a clean face, where a film that grows is crowded and rough. Energies are electronic, with no zero-point energy unless they say so. The slab is Mo30Si70, with its lowest 45 atoms held, in a cell of 1.78 nm² by 25 Å, with a dipole correction. Its k-mesh is 2×2 shifted for structures and 2×2 shifted for energies, which are extrapolated from a Gaussian smearing of 0.2 eV. Each energy had a search for lower electronic states. rev-vdW-DF2's also tested for a magnet, and the other methods have spin only where it found one. Wavenumbers are with the slab held still, so by the reduced mass the stretch of a bond to one of its atoms is too low, by up to about half where that atom is much the lighter. Reactants and products are each at their lowest found, and apart, from runs that aren't among those timed here. For a metal complex that any cycle doses, a whole silane, H2, O2, O3 and N2O, that is only among the forms in which it lands from the gas. Free molecules and solids were relaxed in rev-vdW-DF2 too, in cells and meshes of their own, and each method has one cutoff for them and the slab. Atoms count as bonded within 1.22 times the sum of their covalent radii plus 0.1 Å, and hollows of different stacking aren't told apart.", "search": "The learned potential PET-MAD began 18 scans and 40 guesses with the bonds half made, and refined the lowest, which it also tried at 24 other places. Another learned potential climbed from 32 copies of the lowest tops. DFT tried 1 of the lowest paths, and a lower one may exist. Moves between sites and conformers are taken to be faster than the step. One calculator jumped between all these structures, which is the likely cause of any warning on its trajectory's energy.", "known_errors": ["Against 15 barriers of small molecules on Ru, Rh, Ir and NiAl, derived from measurements (three are those of functionals that match molecular beams, one of them RPBE), the mean absolute error was 0.41 eV (46% of the mean size) in rev-vdW-DF2, 0.50 (55%) in r²SCAN+rVV10, 0.35 (39%) in optB88-vdW and 0.16 (18%) in RPBE. On average rev-vdW-DF2 put the 7 from the gas 0.56 eV (77%) too low, the 5 splittings on the surface 0.29 eV (31%) too low and the 3 recombinations 0.28 eV (22%) too high. In rev-vdW-DF2, 29 differences between them of over 0.2 eV (0.87 on average) were 58% off, and 86% had the right sign. So rev-vdW-DF2 missed our pass mark (0.2 eV and 25%, with differences under 50% off and 85% right in sign). RPBE met it. Trends between faces are barely tested. No measured case had a halogen, a precursor or a large ligand, or was on Mo or a silicide.", "In all 26 whole reactions that were checked against tabulated enthalpies (of metal halides, carbonyls and RuO₄), all four methods put the way from the gaseous precursor to the film too far uphill, by a mean 1.6 to 1.9 eV a molecule (47% to 57% of the mean size). Their spread doesn't show this error, and how it's shared among the steps is unknown.", "A random 162 steps were searched again on PET-MAD alone, about three times as hard and from another seed. In rev-vdW-DF2 its top was over 0.1 eV lower (about 14% of a typical barrier) in 24, and that much higher in 11. Only 10 of the lower ones were converged saddles that lead to the products, and those were at most 0.5 eV lower.", "As a test of the program alone, VASP made r²SCAN+rVV10 single points on the same structures for 1099 steps of smaller fragments without spin. Its barriers differed from our DFT code's by a mean 0.004 eV (0.6% of their mean size), and by at most 0.03."], "outcome": "The top is a saddle that was converged on DFT's forces, with a negative curvature along its mode. DFT relaxations from its two sides gave the structures before and after it. Those could stop at 0.05 eV/Å, so either may be a shelf and no true minimum.", "top_above_the_reactants_eV": {"rev-vdW-DF2": 0.11, "r²SCAN+rVV10": 0.1, "optB88-vdW": 0.11, "RPBE": 0.03, "range": "0.08 eV, of values near zero (0.01 eV without RPBE)"}, "top_above_the_free_molecule_eV": {"rev-vdW-DF2": -2.4, "r²SCAN+rVV10": -2.79, "optB88-vdW": -2.37, "RPBE": 0.38, "range": "3.17 eV, 160% of their mean size (0.42 eV without RPBE)", "signs": "differ, but only by RPBE's"}, "reaction_energy_eV": {"rev-vdW-DF2": -1.49, "r²SCAN+rVV10": -1.71, "optB88-vdW": -1.37, "RPBE": -1.63, "range": "0.34 eV, 22% of their mean size (0.34 eV without RPBE)", "signs": "agree"}, "rates": {"about": "By transition-state theory, at kT/h over the highest in free energy of the top and the two sides, with no tunnelling, diffusion or count of equivalent paths. Where two fragments meet, a constant is per site, and is to be multiplied by both coverages. The adsorbate's atoms vibrate harmonically on a rigid slab, with imaginary modes and those under 50 cm⁻¹ raised to that, which understates the entropy of what is loosely bound.", "°C": [200, 300, 400], "forward": {"rev-vdW-DF2_zero_point_change_to_the_top_eV": -0.03, "rev-vdW-DF2_prefactor_over_the_top_at_300_°C_per_s": "7.1e+12", "log10_rate_constant_per_s": {"rev-vdW-DF2": [12.0, 12.2, 12.3], "r²SCAN+rVV10": [12.1, 12.2, 12.4], "optB88-vdW": [11.9, 12.1, 12.2], "RPBE": [12.9, 12.9, 12.9], "range": [1.0, 0.8, 0.7], "range_without_RPBE": [0.2, 0.1, 0.2]}}, "backward": {"rev-vdW-DF2_zero_point_change_to_the_top_eV": 0.03, "rev-vdW-DF2_prefactor_over_the_top_at_300_°C_per_s": "8.1e+11", "log10_rate_constant_per_s": {"rev-vdW-DF2": [-5.4, -2.4, -0.3], "r²SCAN+rVV10": [-7.6, -4.3, -1.9], "optB88-vdW": [-4.2, -1.4, 0.6], "RPBE": [-6.0, -2.9, -0.7], "range": [3.4, 2.9, 2.5], "range_without_RPBE": [3.4, 2.9, 2.5]}}, "from_the_gas": {"about": "Of an ideal gas that is trapped at every collision, and then either leaves or takes this step, on 15 sites a nm².", "collisions_per_site_and_s_at_10_Pa": [4900.0, 4400.0, 4100.0], "log10_chance_per_collision": {"rev-vdW-DF2": [0.0, 0.0, 0.0], "r²SCAN+rVV10": [0.0, 0.0, 0.0], "optB88-vdW": [0.0, 0.0, 0.0], "RPBE": [-15.8, -14.8, -14.0], "range": [15.8, 14.8, 14.0], "range_without_RPBE": [0.0, 0.0, 0.0]}}}, "in_rev-vdW-DF2": {"apart": {"Mo(N(CH3)2)4*": "Mo to 3 Si; N to 1 Si (×2)", "Mo(N(CH3)2)3*": "Mo to 1 Mo and 4 Si; N to 1 Si (×2)", "N(CH3)2*": "N to 2 Si"}, "along_the_path": {"before": {"eV_against_the_top_on_the_structures_mesh": -0.11, "parting_Mo1–N24_Å": 2.42, "bonded": "Mo to 3 Si; N to 1 Si (×2)"}, "top": {"eV_against_the_top_on_the_structures_mesh": 0.0, "parting_Mo1–N24_Å": 2.98, "bonded": "Mo to 3 Si; N to 1 Si (×2)"}, "after": {"eV_against_the_top_on_the_structures_mesh": -0.64, "parting_Mo1–N24_Å": 3.53, "bonded": "Mo to 4 Si; N to 1 Si (×2)"}}, "at_the_top": {"bonds_to_the_slab_Å": {"Mo1–Si(s)": [2.68, 2.68, 2.7], "N24–Si(s)": [1.79], "N33–Si(s)": [1.83]}, "own_bonds_Å": {"Mo1–N6": 1.97, "C2–N6": 1.46, "N6–C7": 1.46, "Mo1–N15": 1.98, "C11–N15": 1.45, "N15–C16": 1.46, "C20–N24": 1.47, "N24–C25": 1.46, "Mo1–N33": 2.31, "C29–N33": 1.49, "N33–C34": 1.48}, "bader_charge_e": -0.71, "bader_charges_e": {"Mo1": 1.3, "C2": 0.31, "N6": -1.03, "C7": 0.33, "C11": 0.32, "N15": -1.02, "C16": 0.32, "C20": 0.31, "N24": -1.37, "C25": 0.32, "C29": 0.28, "N33": -1.35, "C34": 0.3}, "work_function_eV": {"clean": 5.08, "with_it": 3.62}, "largest_move_of_a_slab_atom_Å": 0.45, "wavenumbers_cm-1": "38 54 69 81 91 108 113 140 143 147 173 181 184 190 223 231 240 254 262 266 272 276 288 294 303 311 324 325 333 344 350 353 378 400 445 532 535 544 550 879 909 925 928 992 1010 1011 1023 1044 1048 1064 1072 1087 1093 1098 1101 1119 1125 1128 1129 1193 1210 1212 1213 1370 1376 1379 1381 1393 1396 1402 1404 1406 1408 1412 1417 1418 1424 1425 1431 1433 1435 1439 1442 1446 1454 1455 1460 2861 2866 2880 2880 2884 2892 2901 2911 2918 2918 2928 2928 2944 2958 2973 2998 3002 3014 3021 3029 3031 3033 3041 3052", "structure_Å": "Mo1 0.00 0.00 1.55; C2 1.65 2.23 2.94; H3 2.31 1.99 3.79; H4 1.31 3.27 3.05; H5 2.21 2.17 2.00; N6 0.49 1.34 2.91; C7 -0.27 1.52 4.14; H8 -1.23 0.98 4.10; H9 0.31 1.15 5.01; H10 -0.48 2.59 4.32; C11 -2.14 -2.08 2.42; H12 -1.88 -3.16 2.44; H13 -2.55 -1.85 1.43; H14 -2.93 -1.92 3.19; N15 -0.97 -1.27 2.71; C16 -0.47 -1.62 4.04; H17 0.46 -1.09 4.27; H18 -0.30 -2.71 4.13; H19 -1.22 -1.35 4.80; C20 -2.44 2.93 2.38; H21 -1.45 3.39 2.26; H22 -3.18 3.63 1.94; H23 -2.67 2.81 3.45; N24 -2.49 1.63 1.71; C25 -3.61 0.85 2.24; H26 -4.57 1.38 2.07; H27 -3.48 0.70 3.32; H28 -3.68 -0.13 1.76; C29 1.83 -2.64 2.20; H30 0.94 -3.13 1.79; H31 1.78 -2.64 3.30; H32 2.72 -3.20 1.89; N33 1.95 -1.23 1.71; C34 3.08 -0.63 2.45; H35 2.84 -0.59 3.52; H36 3.99 -1.24 2.30; H37 3.30 0.38 2.09; Si(s) 0.43 0.74 -0.99; Si(s) -1.78 1.38 0.09; Si(s) 1.79 -1.16 -0.11"}}, "notes": ["Whatever has over nine atoms other than H is in a wider cell than the rest. Each energy is taken against its own cell's clean slab.", "Past the top further bonds part, to give Mo(N(CH3)2)2* + 2 N(CH3)2*, so the path doesn't end at the equation's products, and any backward rate follows only from detailed balance.", "In RPBE the reactant lies above the free molecule at this structure, so that method's rates here mean little."], "doubts": ["Some of these results are doubtful; see the notes after them."], "notes_on_the_results": {"doubts": ["On a rigid slab the saddle has no imaginary mode, so its lowest one is left out of the rates."]}, "run_times": ["a search for a fragment's poses with the learned potential PET-MAD (137 atoms): 2,575 s on 16 vCPUs (AMD EPYC).", "a search for a step's saddles with the learned potential PET-MAD (137 atoms): 1,526 s on 16 vCPUs (AMD EPYC).", "rev-vdW-DF2 search for a saddle and its ends in our DFT code, with the learned potential PET-MAD choosing the steps (137 atoms): 6,138 s on 16 vCPUs (Intel Xeon).", "rev-vdW-DF2 relaxation of a slab in our DFT code (100 atoms): 159 s on 16 vCPUs (Intel Xeon).", "rev-vdW-DF2 single point on a slab in our DFT code, with a search for lower electronic states, 3 runs (100 to 137 atoms): 22 to 283 s each on 16 vCPUs (AMD EPYC).", "r²SCAN+rVV10 single point on a slab in our DFT code, with a search for lower electronic states, 2 runs (100 to 137 atoms): 109 to 117 s each on 16 vCPUs (AMD EPYC).", "optB88-vdW single point on a slab in our DFT code, with a search for lower electronic states, 2 runs (100 to 137 atoms): 34 to 141 s each on 16 vCPUs (AMD EPYC, Intel Xeon).", "RPBE single point on a slab in our DFT code, with a search for lower electronic states, 2 runs (100 to 137 atoms): 27 to 29 s each on 16 vCPUs (AMD EPYC).", "searches for saddles and their ends with a learned potential, and not DFT (137 atoms): 24 s on one shared H100.", "rev-vdW-DF2 force constants of an adsorbate by finite differences in our DFT code, 7 runs (137 atoms): 922 to 2,430 s each on 16 vCPUs (AMD EPYC, Intel Xeon)."]}